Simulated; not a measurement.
{"formula": "RuOsP4", "space_group": "P2/m", "property": "elastic stiffness", "method": {"name": "r²SCAN, from the stresses under strains of about 1% with the atoms relaxed, at 0 K", "program": "dft", "known_error": "In our tests of r²SCAN on semiconductors and insulators without moments, the bulk modulus was typically 6% from the measured one (167 crystals), and the shear modulus 4%, mostly too high (57)."}, "notes": ["The constants are the independent ones, in Voigt's notation, with x along a and y in the plane of a and b.", "The first three moduli are a polycrystal's, as Hill's means of Reuss's and Voigt's bounds, and they give the sound speeds and the Debye temperature. The hydrostatic bulk modulus is a single crystal's, in the limit of zero pressure. The minimum conductivity is Cahill's estimate of what vibrations alone would carry in the same solid fully disordered, at high temperature, and isn't the crystal's.", "An elastically stable crystal can still have unstable vibrations.", "The values leave out spin–orbit coupling."], "values": {"bulk_modulus_GPa": 211, "shear_modulus_GPa": 162, "young_modulus_GPa": 387, "poisson_ratio": 0.2, "elastically_stable": true, "elastic_constants_GPa": {"C11": 432, "C12": 136, "C13": 126, "C22": 346, "C23": 47.2, "C33": 539, "C44": 111, "C55": 187, "C66": 207, "C15": 0.1, "C25": -0.9, "C35": 3.2, "C46": 1.1}, "density_g_per_cm3": 7.82, "hydrostatic_bulk_modulus_GPa": 208, "bulk_modulus_bounds_GPa": [208, 215], "shear_modulus_bounds_GPa": [155, 168], "universal_anisotropy_index": 0.45, "bulk_over_shear_modulus": 1.31, "young_moduli_along_x_y_z_GPa": [357, 303, 502], "linear_compressibilities_along_x_y_z_per_TPa": [1.21, 2.23, 1.38], "longitudinal_sound_speed_km_per_s": 7.39, "transverse_sound_speed_km_per_s": 4.55, "mean_sound_speed_km_per_s": 5.02, "debye_temperature_K": 610, "minimum_lattice_thermal_conductivity_W_per_m_K": 1.5}, "structure": {"cell": {"a": 5.108, "b": 2.922, "c": 5.906, "beta": 90.06}, "sites": [["Ru", "1a", 0, 0, 0], ["Os", "1h", 0.5, 0.5, 0.5], ["P", "2m", 0.1628, 0, 0.6272], ["P", "2n", 0.3367, 0.5, 0.1264]], "relaxed_in": "r²SCAN", "starting_structure": "a calculated one from the Open Quantum Materials Database"}, "ground_state": {"method": "r²SCAN", "program": "dft", "energy_above_hull_meV_per_atom": 0, "magnetic_order": "none"}, "notes_on_the_results": {"notes": ["The remaining notes are on the crystal's structure and ground state.", "At its size, the gap in r²SCAN is typically 20 to 40% too narrow, by our tests, and can be under half the real one."]}, "run_times": {"this_property": ["r²SCAN relaxation in a fixed cell for the elastic constants, 8 runs (6 atoms, 560 k-points): from 11 s to 29 s (both of those: 3 steps) on 16 vCPUs (Intel Xeon), summing to 2.6 min."]}}